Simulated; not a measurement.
{"material": "amorphous SiO₂/largely crystalline HfO₂ with an oxide layer of 50% Al and 50% P", "family": "dipole layers between amorphous silica and largely crystalline hafnia", "design": {"dopant": "P", "codopant": "Al", "share": 50}, "added_cations_1e14_per_cm2": {"Al": 3.63, "P": 3.63}, "method": "Learned potentials made this structure. NEP89 quenched the two films, and PET-MAD relaxed them, and then, with every mass set to 25 u, melted the middle of the stack at 5000 K, held it at 3200 K for 4.5 ps, cooled it to 1400 K in 9 ps and then to 100 K, and relaxed it. r²SCAN at 500 eV (PAW, Γ point, dipole correction) then relaxed it for up to 12 steps, towards 0.12 eV/Å. Atoms tagged 0 stayed where the potentials put them, and those tagged 2 moved as one body. The undoped stacks' and crystalline oxides' values were calculated beforehand in the DFT code, with the same PAW files. A threshold shift is the vacuum step of a blank, which is the same stack with a layer of HfO₂, less this stack's. In trials with P alone, no chain of bonds joined the silica to the hafnia in 3 of 16 cells. The shift of such a cell is that of two separate faces with the oxide between them, and not of a bonded gate stack.", "check_against_measurements": "This method missed its check: for six elements, differences between mean shifts were 0.32 V off, where 0.25 was allowed and predicting no change gives 0.44. That supports a large change's direction, and not its size. The other quantities are unchecked. Measured with Al alone, in other stacks: +40 mV for each 10¹⁴/cm² (Suarez-Segovia et al., IEEE Electron Device Letters), and +0.12 V for 0.56 nm of its oxide (Zheng et al., IEEE Transactions on Electron Devices, 2022). No measured shift was compared for P.", "limits": "There is no silicon channel, gate metal or fixed charge, and the layer was put at the interface by hand. The potentials have no explicit long-range electrostatics. PET-MAD's energies favour large dipoles more than r²SCAN's do, so it probably exaggerates differences between layers. The slab's free faces can set its gap. The melt's height is fixed by an assumed volume for each oxide, which the added thickness mostly repeats.", "note": "This is one small glass. Its step scatters from glass to glass by 0.6 to 1.2 V, depending on the layer, so only the mean of many is a prediction. A state's shares are as the DFT code divides it among the atoms, and another division would give other shares.", "zero_of_the_shifts": "The blank only adds HfO₂ to HfO₂, which should shift nothing, yet its vacuum step lies 0.26 ± 0.05 V from that of the stack with no layer, for an unknown cause. So the zero of these shifts is unsure by about that much, and those from the blank were mostly more negative than the measured ones. This layer's mean shift is negative from the blank and positive from the stack with no layer, so the calculation doesn't show which way it moves a threshold.", "threshold_shift_of_all_cells_V": {"mean": -0.025, "standard_error": 0.11, "cells": 124, "mean_from_the_stack_with_no_layer": 0.246}, "r2SCAN": {"vacuum_step_hafnia_less_silica_eV": -2.697, "slab_gap_eV": 2.752, "highest_filled_state_shares": {"O": 0.93, "Si": 0.07, "Hf": 0.0, "Al": 0.0, "P": 0.0}, "lowest_empty_state_shares": {"O": 0.39, "Si": 0.0, "Hf": 0.61, "Al": 0.0, "P": 0.0}, "threshold_shift_V": 1.112, "largest_force_left_eV_per_angstrom": 0.08, "dopants": {"Al": {"effective_coordination_number": 4.18, "oxygen_bond_angstrom": 1.785, "share_of_its_oxygens_on_Si": 0.12, "share_of_its_oxygens_on_Hf": 0.59}, "P": {"effective_coordination_number": 3.91, "oxygen_bond_angstrom": 1.533, "share_of_its_oxygens_on_Si": 0.12, "share_of_its_oxygens_on_Hf": 0.5}}, "Si_O_Si_bridges": 45, "oxygens_on_one_Si": 5, "O_O_bonds": 0}, "structure_from_the_learned_potentials": {"cell_angstrom": [10.5, 10.5, 29.0], "elements": "O O Si O O O O Si O O O Si O O O Si O Si Si O O O O O O O Si O Si Si O O O Si O O Si O Si O Si O O O O Si O O Si O Si O O O O Si O O Si O O Si Si O O Si Si O Si Si O O O Hf O Hf O Hf Hf Hf Hf Hf O O O O O Hf O O O O O O O Hf O Hf O Hf O Hf O O Hf O Hf O Hf O O O Hf O O O O Hf O O O O O Hf O Hf Hf O O O Hf O Hf O O O O Hf O Hf O O O O Al P O O P O O O O O O O Al O P O P O O Al O O Al O", "tags": "011101100111100111110100110110010101000001100110000011000111101100001101111222121222221211121211222122211122121111222122121211211211111122222121111111111111111111111111", "positions_angstrom": [[8.967, 6.445, 8.071], [10.291, 0.15, 12.488], [1.187, 4.109, 11.95], [5.069, 6.769, 9.637], [9.405, 0.626, 7.957], [8.701, 6.251, 12.307], [9.07, 5.022, 10.112], [9.169, 3.607, 6.202], [5.308, 5.463, 5.244], [1.522, 5.705, 12.062], [8.212, 9.013, 12.403], [7.752, 7.48, 12.699], [5.156, 9.117, 10.845], [7.286, 8.563, 7.835], [1.901, 3.538, 7.484], [0.97, 9.945, 11.595], [8.574, 0.2, 10.425], [2.033, 4.339, 8.937], [9.717, 10.332, 9.322], [2.943, 9.364, 9.546], [4.008, 9.13, 7.324], [3.635, 4.708, 9.044], [6.119, 5.39, 7.676], [0.86, 5.498, 8.745], [5.709, 1.875, 11.244], [6.147, 5.26, 14.916], [3.455, 10.267, 8.32], [7.486, 3.779, 11.693], [3.521, 9.109, 11.038], [6.698, 5.622, 6.124], [3.082, 10.198, 5.162], [0.632, 0.026, 10.091], [2.336, 0.606, 7.496], [8.716, 0.012, 12.046], [7.866, 4.524, 5.777], [1.676, 3.252, 13.224], [9.377, 0.523, 6.331], [7.292, 7.122, 5.769], [1.704, 3.716, 5.882], [3.676, 7.601, 5.029], [1.979, 0.696, 5.901], [2.579, 10.19, 11.887], [6.249, 7.177, 12.15], [3.804, 6.419, 7.208], [4.608, 0.813, 8.842], [1.826, 7.238, 12.463], [7.809, 1.191, 12.676], [8.884, 2.026, 5.878], [8.414, 7.812, 8.746], [9.402, 3.874, 7.788], [4.685, 5.792, 8.4], [0.396, 0.261, 5.753], [1.696, 3.66, 10.412], [0.763, 8.329, 11.819], [2.661, 4.949, 5.319], [9.754, 5.168, 8.692], [0.123, 4.007, 5.52], [10.087, 3.913, 12.105], [6.845, 2.459, 12.35], [3.224, 7.662, 11.702], [7.502, 7.685, 10.091], [7.172, 8.71, 6.201], [8.793, 4.747, 11.673], [6.728, 2.481, 8.756], [8.358, 9.813, 5.832], [4.127, 9.036, 5.708], [3.829, 6.07, 5.626], [2.122, 2.226, 5.325], [5.957, 7.68, 10.627], [5.72, 1.727, 9.605], [5.762, 9.239, 5.535], [9.687, 8.743, 8.995], [1.114, 6.369, 16.711], [7.343, 2.829, 18.168], [4.129, 0.377, 16.11], [3.873, 9.35, 22.437], [0.372, 5.469, 23.917], [2.12, 1.514, 23.54], [3.85, 8.387, 18.487], [7.369, 4.106, 22.447], [5.59, 5.664, 19.758], [2.122, 6.766, 23.545], [9.111, 5.516, 21.965], [7.373, 7.914, 23.971], [9.109, 0.265, 21.954], [0.371, 7.912, 23.967], [3.966, 9.587, 20.24], [0.371, 4.103, 22.442], [7.253, 9.585, 20.241], [9.204, 7.593, 18.746], [7.439, 1.588, 19.91], [5.624, 8.236, 22.156], [5.085, 4.616, 18.029], [2.12, 5.515, 21.961], [7.678, 7.504, 14.341], [9.2, 0.733, 16.467], [7.368, 2.661, 23.969], [7.37, 9.352, 22.437], [9.118, 2.99, 22.153], [9.269, 5.778, 19.752], [9.12, 8.236, 22.153], [0.37, 9.351, 22.438], [7.365, 0.219, 23.911], [0.299, 4.522, 20.406], [4.995, 5.869, 16.409], [0.304, 9.639, 20.371], [9.117, 1.515, 23.539], [5.619, 2.989, 22.155], [9.394, 0.783, 19.796], [5.622, 5.518, 21.963], [2.548, 1.331, 17.852], [8.8, 9.541, 15.345], [2.106, 0.377, 19.817], [5.482, 2.006, 18.393], [3.872, 0.216, 23.91], [2.122, 2.986, 22.15], [0.371, 2.659, 23.962], [7.317, 8.231, 18.761], [5.618, 0.266, 21.951], [3.871, 7.91, 23.967], [9.741, 10.038, 18.143], [2.121, 8.236, 22.153], [7.444, 4.382, 19.598], [5.622, 6.765, 23.55], [6.329, 2.952, 13.866], [3.752, 3.04, 18.58], [5.619, 1.512, 23.54], [5.648, 7.082, 18.263], [3.87, 4.327, 20.273], [0.363, 0.218, 23.91], [5.634, 0.545, 19.871], [7.312, 6.765, 20.138], [2.022, 5.579, 19.954], [5.563, 9.705, 18.15], [3.673, 6.817, 19.713], [0.629, 1.659, 19.975], [7.368, 5.469, 23.927], [9.12, 6.766, 23.549], [3.868, 2.658, 23.969], [3.871, 4.102, 22.444], [2.118, 0.263, 21.957], [3.749, 1.62, 20.088], [3.871, 5.468, 23.919], [1.958, 9.145, 18.485], [0.237, 8.571, 18.922], [0.78, 4.92, 17.139], [9.185, 2.072, 18.092], [1.961, 4.483, 18.163], [3.104, 1.487, 16.365], [7.165, 3.538, 16.27], [1.924, 7.425, 14.055], [8.43, 4.343, 14.218], [9.96, 4.97, 17.922], [3.772, 2.85, 16.489], [9.948, 1.81, 15.099], [7.237, 0.944, 16.797], [2.422, 6.793, 15.56], [2.011, 1.43, 15.342], [7.594, 8.611, 15.401], [3.423, 5.373, 15.515], [7.112, 4.038, 14.795], [7.524, 7.876, 16.726], [0.809, 3.97, 15.982], [5.786, 0.02, 16.52], [3.692, 7.619, 16.593], [0.716, 6.985, 19.722], [0.894, 2.702, 14.698], [6.276, 9.396, 15.243]]}, "structure_after_r2SCAN": {"cell_angstrom": [10.5, 10.5, 29.0], "elements": "O O Si O O O O Si O O O Si O O O Si O Si Si O O O O O O O Si O Si Si O O O Si O O Si O Si O Si O O O O Si O O Si O Si O O O O Si O O Si O O Si Si O O Si Si O Si Si O O O Hf O Hf O Hf Hf Hf Hf Hf O O O O O Hf O O O O O O O Hf O Hf O Hf O Hf O O Hf O Hf O Hf O O O Hf O O O O Hf O O O O O Hf O Hf Hf O O O Hf O Hf O O O O Hf O Hf O O O O Al P O O P O O O O O O O Al O P O P O O Al O O Al O", "tags": "011101100111100111110100110110010101000001100110000011000111101100001101111222121222221211121211222122211122121111222122121211211211111122222121111111111111111111111111", "positions_angstrom": [[8.967, 6.445, 8.071], [10.281, 0.008, 12.471], [1.194, 3.974, 11.842], [5.058, 6.792, 9.608], [9.405, 0.626, 7.957], [8.735, 6.1, 12.241], [9.065, 4.934, 10.085], [9.169, 3.607, 6.202], [5.308, 5.463, 5.244], [1.483, 5.58, 11.945], [8.213, 8.875, 12.368], [7.78, 7.324, 12.592], [5.151, 9.066, 10.908], [7.286, 8.563, 7.835], [1.901, 3.538, 7.484], [0.955, 9.84, 11.546], [8.569, 0.127, 10.414], [2.034, 4.337, 8.909], [9.723, 10.317, 9.305], [2.962, 9.356, 9.548], [4.008, 9.13, 7.324], [3.627, 4.723, 9.054], [6.119, 5.39, 7.676], [0.86, 5.498, 8.745], [5.718, 1.764, 11.209], [6.152, 5.123, 14.748], [3.455, 10.267, 8.32], [7.511, 3.619, 11.644], [3.512, 9.034, 11.032], [6.698, 5.622, 6.124], [3.082, 10.198, 5.162], [0.637, 0.006, 10.078], [2.336, 0.606, 7.496], [8.708, -0.122, 12.021], [7.866, 4.524, 5.777], [1.722, 3.08, 13.073], [9.377, 0.523, 6.331], [7.292, 7.122, 5.769], [1.704, 3.716, 5.882], [3.676, 7.601, 5.029], [1.979, 0.696, 5.901], [2.548, 10.068, 11.91], [6.254, 7.043, 12.101], [3.804, 6.419, 7.208], [4.608, 0.813, 8.842], [1.778, 7.118, 12.325], [7.789, 1.032, 12.681], [8.884, 2.026, 5.878], [8.414, 7.812, 8.746], [9.402, 3.874, 7.788], [4.685, 5.792, 8.4], [0.396, 0.261, 5.753], [1.689, 3.556, 10.316], [0.73, 8.214, 11.673], [2.661, 4.949, 5.319], [9.754, 5.168, 8.692], [0.123, 4.007, 5.52], [10.1, 3.741, 12.039], [6.855, 2.307, 12.296], [3.194, 7.556, 11.62], [7.505, 7.671, 10.093], [7.172, 8.71, 6.201], [8.81, 4.592, 11.624], [6.751, 2.469, 8.747], [8.358, 9.813, 5.832], [4.127, 9.036, 5.708], [3.829, 6.07, 5.626], [2.122, 2.226, 5.325], [5.954, 7.648, 10.62], [5.74, 1.701, 9.569], [5.762, 9.239, 5.535], [9.698, 8.73, 8.976], [1.067, 6.111, 16.511], [7.331, 2.584, 17.974], [4.138, 0.166, 15.846], [3.836, 9.073, 22.205], [0.334, 5.191, 23.685], [2.083, 1.236, 23.309], [3.826, 8.144, 18.274], [7.331, 3.829, 22.215], [5.536, 5.418, 19.534], [2.084, 6.488, 23.313], [9.074, 5.239, 21.734], [7.336, 7.636, 23.74], [9.072, -0.012, 21.722], [0.334, 7.634, 23.736], [3.935, 9.325, 20.021], [0.334, 3.825, 22.211], [7.227, 9.336, 20.034], [9.175, 7.319, 18.565], [7.4, 1.323, 19.702], [5.587, 7.958, 21.924], [5.008, 4.396, 17.812], [2.083, 5.238, 21.73], [7.737, 7.258, 14.232], [9.184, 0.515, 16.264], [7.331, 2.384, 23.738], [7.333, 9.074, 22.206], [9.08, 2.712, 21.922], [9.238, 5.501, 19.529], [9.083, 7.958, 21.921], [0.333, 9.074, 22.207], [7.328, -0.058, 23.68], [0.268, 4.252, 20.183], [4.942, 5.662, 16.204], [0.259, 9.353, 20.148], [9.079, 1.238, 23.308], [5.582, 2.712, 21.924], [9.349, 0.497, 19.576], [5.585, 5.24, 21.732], [2.536, 1.056, 17.596], [8.805, 9.32, 15.184], [2.066, 0.111, 19.58], [5.455, 1.79, 18.195], [3.835, -0.061, 23.678], [2.085, 2.709, 21.919], [0.334, 2.382, 23.731], [7.298, 7.974, 18.578], [5.581, -0.011, 21.72], [3.834, 7.633, 23.736], [9.694, 9.761, 17.933], [2.084, 7.959, 21.921], [7.404, 4.118, 19.41], [5.585, 6.488, 23.318], [6.32, 2.812, 13.795], [3.716, 2.786, 18.339], [5.582, 1.234, 23.308], [5.608, 6.86, 18.059], [3.828, 4.056, 20.053], [0.326, -0.059, 23.678], [5.591, 0.309, 19.645], [7.263, 6.501, 19.934], [1.989, 5.307, 19.727], [5.532, 9.493, 17.927], [3.63, 6.559, 19.488], [0.588, 1.374, 19.752], [7.33, 5.192, 23.696], [9.082, 6.489, 23.317], [3.83, 2.381, 23.738], [3.834, 3.825, 22.212], [2.081, -0.014, 21.726], [3.696, 1.355, 19.855], [3.834, 5.191, 23.687], [1.92, 8.881, 18.269], [0.202, 8.301, 18.69], [0.735, 4.66, 16.92], [9.168, 1.812, 17.903], [1.914, 4.216, 17.941], [3.088, 1.246, 16.108], [7.137, 3.415, 16.158], [1.836, 7.294, 13.922], [8.45, 4.184, 14.142], [9.914, 4.697, 17.703], [3.732, 2.619, 16.254], [9.928, 1.596, 14.91], [7.211, 0.755, 16.566], [2.366, 6.579, 15.367], [1.996, 1.18, 15.091], [7.607, 8.383, 15.247], [3.386, 5.17, 15.293], [7.113, 3.899, 14.676], [7.529, 7.663, 16.577], [0.78, 3.718, 15.766], [5.778, -0.201, 16.297], [3.632, 7.396, 16.396], [0.698, 6.714, 19.485], [0.875, 2.466, 14.474], [6.282, 9.147, 15.063]]}, "run_times": ["melt and quench of 2 cells with the learned potential PET-MAD, 64 runs (168 atoms): 2,604 to 7,128 s each on 4 vCPUs (AMD EPYC, Intel Xeon).", "r²SCAN relaxation, 127 runs (168 atoms): 114 to 1,436 s each on 16 vCPUs (AMD EPYC, Intel Xeon).", "HSE06 single point, 4 runs (168 atoms): 409 to 771 s each on 16 vCPUs (AMD EPYC, Intel Xeon)."]}